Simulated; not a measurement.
{"formula": "TiTe2", "space_group": "P6_3mc", "property": "band gap", "method": {"name": "HSE06, without phonons or spin–orbit coupling, but for the values that name the coupling", "program": "dft", "known_error": "In our tests HSE06 closed several narrow gaps, of up to 0.3 eV, and an optical one of 0.75 eV. A zero can also be false where the real crystal has a lower symmetry."}, "notes": ["The calculation keeps the crystal's symmetry, so it could miss a gap that needs orbitals or charges to order, or atoms to pair."], "caution": "The crystal's structure or ground state is in some doubt; see the notes after the results.", "values": {"band_gap_eV": 0.0, "band_gap_with_spin_orbit_eV": 0.0}, "measured": ["Measured on TiTe2 (P-3m1): band gap 0 eV (metallic, no gap)."], "structure": {"cell": {"a": 3.771, "c": 13.559}, "sites": [["Ti", "2b", "1/3", "2/3", 0], ["Te", "2a", 0, 0, 0.1264], ["Te", "2b", "1/3", "2/3", 0.3745]], "relaxed_in": "r²SCAN+rVV10", "starting_structure": "a calculated one from the Open Quantum Materials Database"}, "ground_state": {"method": "r²SCAN+rVV10", "program": "dft", "energy_above_hull_meV_per_atom": 7, "band_gap_eV": 0.0, "band_gap_with_spin_orbit_eV": 0.0, "magnetic_order": "none"}, "notes_on_the_results": {"notes": ["When HSE06 is made self-consistent with spin–orbit coupling, there is still no gap.", "The remaining notes are on the crystal's structure and ground state.", "The crystal lies 7 meV per atom above another structure of this formula, in space group P-3m1."]}, "run_times": {"this_property": ["HSE06 single point with band energies (6 atoms, 98 k-points, bands at 2 k-points): 44 s on 16 vCPUs (AMD EPYC).", "HSE06 single point (6 atoms, 98 k-points): 32 s on 16 vCPUs (AMD EPYC).", "r²SCAN+SOC single point with band energies (6 atoms, 243 k-points, with a search for the band edges over many further k-points): 14 s on 16 vCPUs (AMD EPYC).", "HSE06+SOC single point with band energies (6 atoms, 98 k-points, bands at 1 k-point): 3.7 min on 16 vCPUs (AMD EPYC).", "r²SCAN single point, 2 runs (6 atoms): 7 s (72 k-points) and 16 s (676 k-points) on 4 vCPUs (AMD EPYC).", "r²SCAN single point with band energies (6 atoms, 363 k-points, bands at 123 k-points): 23 s on 4 vCPUs (AMD EPYC).", "Together these used 86 vCPU-minutes."]}}